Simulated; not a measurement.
{"material": "amorphous SiO₂/largely crystalline HfO₂ with an oxide layer of 50% W and 50% Zr, at 10.9×10¹⁴ cations/cm²", "family": "thinner and thicker dipole layers between amorphous silica and largely crystalline hafnia", "design": {"dopant": "Zr", "codopant": "W", "share": 50, "cations": 12}, "added_cations_1e14_per_cm2": {"W": 5.44, "Zr": 5.44}, "method": "Learned potentials made this structure. NEP89 quenched the two films, and PET-MAD relaxed them, and then, with every mass set to 25 u, melted the middle of the stack at 5000 K, held it at 3200 K for 4.5 ps, cooled it to 1400 K in 9 ps and then to 100 K, and relaxed it. r²SCAN at 500 eV (PAW, Γ point, dipole correction) then relaxed it for up to 12 steps, towards 0.12 eV/Å. Atoms tagged 0 stayed where the potentials put them, and those tagged 2 moved as one body. The undoped stacks' and crystalline oxides' values were calculated beforehand in the DFT code, with the same PAW files. A threshold shift is the vacuum step of a blank, which is the same stack with a layer of HfO₂, less this stack's. The blank's layer has as many cations as this one. What HSE06 adds to the blank is taken from a blank with eight. No cell was tested for whether bonds still join the silica to the hafnia.", "check_against_measurements": "At this dose the method failed its check. With La, Al and Y, mean shifts from the blank were 0.37 V off, where predicting no shift gives 0.29, though the three came out in the measured order. From the stack with no layer, which wasn't the check's zero, they were 0.20 V off. The measured values were interpolated or scaled from other doses, and the other elements and quantities are unchecked at this one. No measured shift was compared for W. No measured shift was compared for Zr.", "limits": "There is no silicon channel, gate metal or fixed charge, and the layer was put at the interface by hand. The potentials have no explicit long-range electrostatics. PET-MAD's energies favour large dipoles more than r²SCAN's do, so it probably exaggerates differences between layers. The slab's free faces can set its gap. The melt's height is fixed by an assumed volume for each oxide, which the added thickness mostly repeats.", "note": "This is one small glass. Its step scatters from glass to glass by 0.6 to 1.2 V, depending on the layer, so only the mean of many is a prediction. A state's shares are as the DFT code divides it among the atoms, and another division would give other shares.", "zero_of_the_shifts": "The blank only adds HfO₂ to HfO₂, which should shift nothing, yet its vacuum step lies 0.41 ± 0.05 V from that of the stack with no layer, for an unknown cause. So the zero of these shifts is unsure by about that much, and those from the blank were mostly more negative than the measured ones. This layer's mean shift is negative from the blank and positive from the stack with no layer, so the calculation doesn't show which way it moves a threshold.", "threshold_shift_of_all_cells_V": {"mean": -0.16, "standard_error": 0.068, "cells": 128, "mean_from_the_stack_with_no_layer": 0.25}, "r2SCAN": {"vacuum_step_hafnia_less_silica_eV": -3.803, "slab_gap_eV": 0.602, "highest_filled_state_shares": {"O": 0.96, "Si": 0.04, "Hf": 0.0, "Zr": 0.0, "W": 0.0}, "lowest_empty_state_shares": {"O": 0.39, "Si": 0.0, "Hf": 0.06, "Zr": 0.02, "W": 0.53}, "threshold_shift_V": 2.116, "largest_force_left_eV_per_angstrom": 0.078, "dopants": {"W": {"effective_coordination_number": 4.84, "oxygen_bond_angstrom": 1.864, "share_of_its_oxygens_on_Si": 0.03, "share_of_its_oxygens_on_Hf": 0.47}, "Zr": {"effective_coordination_number": 5.11, "oxygen_bond_angstrom": 2.07, "share_of_its_oxygens_on_Si": 0.27, "share_of_its_oxygens_on_Hf": 0.27}}, "Si_O_Si_bridges": 44, "oxygens_on_one_Si": 9, "O_O_bonds": 0}, "structure_from_the_learned_potentials": {"cell_angstrom": [10.5, 10.5, 32.0], "elements": "O O O O O Si O Si O O O O Si O Si O Si O Si O O O O Si O Si Si Si O Si O O O Si O Si Si O Si Si O O Si O O Si O Si O O O O O O O Si Si O O O O Si O O O O O O Si O O Si O Hf O O O O Hf Hf O O Hf O O Hf O O Hf O Hf O O O O O Hf O Hf O O O O O O O Hf O O O Hf Hf Hf O O Hf O Hf Hf O O O Hf Hf Hf O O O O O O Hf Hf Hf O O Hf O O O O O O Hf Zr W Zr O O O Zr W O Zr O O W O O W O O O O W O O O Zr O Zr O O O W O O O O O O O O O O O", "tags": "000101110101011001100000000101101110000000101101110011000101111110111101122221211211221121212222121122221221211221121212221111222112111211111212111111111111111111111111111111111111111111", "positions_angstrom": [[1.98, 3.914, 8.173], [7.871, 2.614, 8.291], [5.545, 5.747, 6.795], [4.378, 6.699, 9.275], [4.013, 0.08, 6.214], [1.327, 0.282, 12.51], [6.207, 5.204, 10.531], [1.298, 3.302, 13.529], [9.98, 6.447, 5.413], [8.273, 1.094, 13.269], [4.756, 4.007, 8.562], [6.739, 4.117, 14.854], [0.583, 4.335, 8.902], [5.726, 8.422, 10.894], [3.771, 9.693, 14.251], [0.914, 9.46, 9.152], [7.845, 2.907, 6.676], [0.82, 1.739, 13.228], [2.352, 10.083, 9.654], [8.814, 4.104, 6.154], [8.344, 1.584, 5.84], [6.611, 7.559, 8.472], [1.002, 4.284, 5.759], [5.262, 9.753, 6.831], [1.362, 9.98, 6.638], [8.335, 0.04, 6.362], [10.143, 5.045, 6.253], [7.502, 1.475, 11.882], [5.351, 8.254, 6.207], [7.27, 4.396, 11.399], [7.871, 5.166, 12.668], [2.798, 0.661, 8.466], [0.128, 4.316, 12.86], [6.136, 9.378, 12.096], [3.4, 8.939, 10.034], [9.176, 7.733, 6.051], [5.084, 4.227, 6.993], [10.095, 8.07, 7.348], [2.203, 3.553, 6.585], [0.196, 9.522, 7.704], [6.27, 3.27, 6.425], [4.989, 9.603, 8.418], [3.274, 5.143, 12.424], [9.394, 0.018, 7.618], [8.578, 1.519, 10.648], [4.788, 5.204, 9.736], [2.123, 1.965, 6.28], [4.008, 6.704, 14.935], [6.38, 0.381, 11.554], [8.376, 3.205, 19.954], [6.756, 10.362, 6.702], [8.835, 9.25, 5.434], [4.238, 5.871, 13.526], [5.12, 9.548, 13.377], [10.26, 2.956, 9.075], [2.582, 0.539, 6.867], [6.294, 7.138, 6.924], [2.564, 10.269, 13.381], [7.734, 7.048, 6.244], [3.395, 8.2, 14.741], [8.5, 4.117, 10.392], [0.54, 5.605, 11.823], [10.027, 6.828, 12.059], [2.715, 3.665, 12.88], [1.815, 0.436, 11.0], [10.331, 5.324, 7.856], [3.79, 4.805, 10.955], [0.735, 5.077, 10.328], [8.778, 2.736, 9.597], [5.408, 6.893, 15.743], [3.7, 4.014, 6.176], [5.033, 8.252, 9.4], [4.946, 2.075, 22.463], [1.784, 7.266, 25.059], [5.281, 0.583, 26.587], [0.033, 0.896, 24.761], [5.28, 3.39, 26.525], [2.083, 5.265, 18.638], [8.784, 2.016, 25.054], [4.339, 9.09, 19.058], [5.633, 4.607, 17.318], [1.781, 0.583, 26.582], [3.301, 3.677, 22.32], [5.63, 9.128, 20.766], [5.285, 8.643, 26.533], [5.284, 7.267, 25.064], [5.04, 1.925, 17.734], [3.378, 7.709, 20.712], [3.534, 9.932, 26.159], [1.83, 7.606, 22.979], [0.035, 9.934, 26.157], [4.615, 4.844, 21.423], [3.533, 0.898, 24.767], [8.784, 5.831, 26.584], [5.279, 5.83, 26.587], [7.037, 8.675, 24.582], [1.43, 7.151, 19.051], [0.033, 6.15, 24.765], [1.596, 1.087, 21.212], [5.169, 10.031, 23.016], [1.782, 5.83, 26.58], [3.533, 6.15, 24.764], [1.78, 3.39, 26.52], [7.033, 6.151, 24.772], [2.727, 2.767, 20.54], [3.527, 3.42, 24.57], [0.031, 4.679, 26.149], [8.14, 7.839, 17.23], [0.033, 8.67, 24.579], [9.117, 5.197, 22.378], [10.44, 3.791, 22.58], [3.529, 4.68, 26.151], [5.282, 2.016, 25.058], [8.959, 2.262, 22.863], [3.727, 0.156, 20.751], [7.034, 9.933, 26.163], [2.808, 8.153, 18.22], [1.782, 2.015, 25.051], [6.882, 8.664, 22.47], [1.786, 8.641, 26.528], [8.782, 3.392, 26.523], [0.028, 3.421, 24.566], [1.249, 3.55, 19.328], [5.139, 6.6, 20.864], [0.25, 8.778, 22.446], [7.353, 0.104, 22.004], [7.031, 3.424, 24.572], [7.033, 0.901, 24.773], [8.785, 8.642, 26.536], [1.676, 4.753, 22.241], [1.923, 10.042, 22.472], [7.031, 4.681, 26.156], [1.426, 4.869, 16.48], [3.502, 8.795, 22.482], [8.856, 7.976, 22.72], [8.788, 0.584, 26.584], [8.994, 6.383, 20.899], [1.784, 2.176, 22.913], [5.161, 7.426, 22.859], [7.089, 7.035, 21.199], [10.333, 3.678, 17.728], [3.542, 8.674, 24.577], [7.815, 5.717, 19.165], [8.784, 7.269, 25.064], [8.686, 1.41, 21.069], [5.924, 3.204, 16.123], [7.06, 0.81, 17.81], [6.427, 1.305, 20.073], [5.314, 7.136, 18.888], [6.766, 2.927, 11.939], [9.564, 1.084, 14.751], [8.681, 4.207, 18.494], [0.769, 0.73, 16.346], [8.692, 4.749, 14.402], [0.001, 9.91, 12.902], [10.428, 5.655, 15.286], [9.454, 7.192, 16.187], [0.134, 2.628, 20.905], [10.196, 5.078, 19.766], [10.388, 0.281, 17.872], [7.56, 3.014, 17.616], [3.197, 0.226, 18.145], [10.024, 8.631, 15.259], [9.3, 2.921, 15.019], [5.437, 0.64, 21.466], [0.257, 9.137, 18.297], [6.657, 1.522, 15.884], [8.325, 5.353, 16.73], [9.304, 8.246, 13.199], [8.818, 0.648, 19.017], [6.454, 6.451, 17.343], [8.413, 6.876, 14.609], [8.833, 0.344, 16.618], [1.419, 3.458, 15.105], [3.471, 1.493, 16.949], [0.323, 6.682, 17.403], [1.971, 6.116, 12.37], [10.236, 0.04, 21.414], [4.258, 2.894, 15.55], [3.802, 0.272, 15.534], [2.371, 2.866, 17.516], [2.924, 5.878, 15.814], [0.152, 7.637, 20.695], [5.866, 9.773, 17.972], [7.563, 8.815, 12.673], [0.91, 1.266, 19.061]]}, "structure_after_r2SCAN": {"cell_angstrom": [10.5, 10.5, 32.0], "elements": "O O O O O Si O Si O O O O Si O Si O Si O Si O O O O Si O Si Si Si O Si O O O Si O Si Si O Si Si O O Si O O Si O Si O O O O O O O Si Si O O O O Si O O O O O O Si O O Si O Hf O O O O Hf Hf O O Hf O O Hf O O Hf O Hf O O O O O Hf O Hf O O O O O O O Hf O O O Hf Hf Hf O O Hf O Hf Hf O O O Hf Hf Hf O O O O O O Hf Hf Hf O O Hf O O O O O O Hf Zr W Zr O O O Zr W O Zr O O W O O W O O O O W O O O Zr O Zr O O O W O O O O O O O O O O O", "tags": "000101110101011001100000000101101110000000101101110011000101111110111101122221211211221121212222121122221221211221121212221111222112111211111212111111111111111111111111111111111111111111", "positions_angstrom": [[1.98, 3.914, 8.173], [7.871, 2.614, 8.291], [5.545, 5.747, 6.795], [4.355, 6.706, 9.219], [4.013, 0.08, 6.214], [1.28, 0.191, 12.444], [6.176, 5.242, 10.506], [1.314, 3.208, 13.434], [9.98, 6.447, 5.413], [8.174, 1.091, 13.175], [4.756, 4.007, 8.562], [6.818, 3.95, 14.701], [0.583, 4.335, 8.902], [5.758, 8.35, 10.856], [3.718, 9.556, 14.138], [0.914, 9.46, 9.152], [7.845, 2.907, 6.676], [0.819, 1.658, 13.152], [2.369, 10.06, 9.63], [8.814, 4.104, 6.154], [8.344, 1.584, 5.84], [6.611, 7.559, 8.472], [1.002, 4.284, 5.759], [5.262, 9.753, 6.831], [1.362, 9.98, 6.638], [8.335, 0.04, 6.362], [10.143, 5.045, 6.253], [7.427, 1.47, 11.776], [5.351, 8.254, 6.207], [7.234, 4.395, 11.328], [7.856, 5.143, 12.609], [2.798, 0.661, 8.466], [0.134, 4.234, 12.796], [6.114, 9.345, 12.03], [3.414, 8.939, 10.053], [9.176, 7.733, 6.051], [5.084, 4.227, 6.993], [10.095, 8.07, 7.348], [2.203, 3.553, 6.585], [0.196, 9.522, 7.704], [6.27, 3.27, 6.425], [4.989, 9.603, 8.418], [3.284, 5.061, 12.36], [9.394, 0.018, 7.618], [8.563, 1.514, 10.614], [4.771, 5.222, 9.686], [2.123, 1.965, 6.28], [4.059, 6.578, 14.836], [6.333, 0.344, 11.474], [8.306, 2.978, 19.742], [6.756, 10.362, 6.702], [8.835, 9.25, 5.434], [4.293, 5.738, 13.447], [5.061, 9.5, 13.273], [10.26, 2.956, 9.075], [2.582, 0.539, 6.867], [6.294, 7.138, 6.924], [2.436, 10.052, 13.337], [7.734, 7.048, 6.244], [3.424, 8.063, 14.672], [8.49, 4.118, 10.366], [0.567, 5.559, 11.806], [10.031, 6.763, 12.036], [2.72, 3.571, 12.77], [1.804, 0.414, 10.974], [10.331, 5.324, 7.856], [3.756, 4.798, 10.88], [0.777, 5.068, 10.32], [8.78, 2.738, 9.575], [5.484, 6.766, 15.596], [3.7, 4.014, 6.176], [5.073, 8.225, 9.351], [4.946, 1.856, 22.249], [1.733, 7.036, 24.777], [5.23, 0.352, 26.305], [-0.018, 0.666, 24.478], [5.229, 3.16, 26.242], [2.13, 5.117, 18.584], [8.734, 1.785, 24.772], [4.399, 8.903, 18.748], [5.728, 4.442, 17.16], [1.73, 0.353, 26.3], [3.264, 3.442, 22.054], [5.604, 8.882, 20.503], [5.234, 8.413, 26.251], [5.234, 7.037, 24.781], [5.109, 1.788, 17.549], [3.305, 7.477, 20.423], [3.484, 9.701, 25.876], [1.791, 7.376, 22.704], [-0.016, 9.703, 25.874], [4.568, 4.608, 21.159], [3.482, 0.667, 24.484], [8.733, 5.6, 26.302], [5.228, 5.599, 26.304], [6.987, 8.445, 24.299], [1.563, 7.03, 18.916], [-0.018, 5.919, 24.482], [1.561, 0.846, 20.962], [5.14, 9.786, 22.764], [1.731, 5.599, 26.298], [3.482, 5.92, 24.482], [1.729, 3.16, 26.237], [6.982, 5.92, 24.489], [2.752, 2.476, 20.326], [3.476, 3.189, 24.287], [-0.02, 4.449, 25.867], [8.246, 7.659, 17.145], [-0.018, 8.44, 24.296], [9.063, 5.007, 22.193], [10.36, 3.568, 22.291], [3.478, 4.45, 25.868], [5.231, 1.785, 24.775], [8.906, 2.038, 22.595], [3.699, -0.094, 20.557], [6.984, 9.703, 25.88], [2.863, 8.004, 17.923], [1.731, 1.784, 24.769], [6.836, 8.428, 22.194], [1.736, 8.411, 26.246], [8.731, 3.161, 26.241], [-0.023, 3.191, 24.284], [1.282, 3.396, 19.2], [5.097, 6.359, 20.598], [0.196, 8.567, 22.176], [7.309, -0.13, 21.737], [6.98, 3.194, 24.289], [6.983, 0.67, 24.491], [8.734, 8.412, 26.254], [1.618, 4.478, 21.815], [1.877, 9.81, 22.226], [6.981, 4.45, 25.873], [1.505, 4.726, 16.375], [3.447, 8.565, 22.205], [8.81, 7.752, 22.456], [8.737, 0.354, 26.302], [8.964, 6.171, 20.685], [1.738, 1.954, 22.661], [5.093, 7.194, 22.579], [7.035, 6.775, 20.984], [10.375, 3.477, 17.6], [3.491, 8.443, 24.295], [7.831, 5.502, 18.989], [8.734, 7.039, 24.782], [8.645, 1.19, 20.786], [5.987, 3.042, 15.952], [7.099, 0.596, 17.533], [6.36, 1.051, 19.824], [5.328, 6.935, 18.655], [6.697, 2.924, 11.836], [9.553, 0.987, 14.526], [8.699, 4.002, 18.285], [0.818, 0.597, 16.163], [8.77, 4.638, 14.255], [-0.103, 9.903, 12.878], [10.509, 5.541, 15.174], [9.585, 7.066, 16.092], [0.099, 2.369, 20.661], [10.151, 4.802, 19.647], [10.433, 0.09, 17.646], [7.61, 2.782, 17.379], [3.294, 0.111, 17.974], [10.186, 8.47, 15.169], [9.376, 2.832, 14.872], [5.396, 0.415, 21.235], [0.331, 8.946, 18.076], [6.671, 1.342, 15.655], [8.404, 5.144, 16.611], [9.262, 8.164, 13.132], [8.838, 0.443, 18.775], [6.54, 6.293, 17.159], [8.471, 6.774, 14.573], [8.876, 0.159, 16.382], [1.485, 3.334, 15.007], [3.508, 1.393, 16.778], [0.397, 6.466, 17.327], [1.98, 6.04, 12.42], [10.193, -0.194, 21.168], [4.289, 2.757, 15.408], [3.786, 0.168, 15.384], [2.42, 2.769, 17.406], [3.008, 5.734, 15.742], [0.126, 7.429, 20.46], [5.914, 9.544, 17.659], [7.524, 8.809, 12.705], [0.952, 1.037, 18.855]]}, "run_times": ["melt and quench of 2 cells with the learned potential PET-MAD, 64 runs (186 atoms): 4,592 to 6,851 s each on 4 vCPUs (AMD EPYC).", "r²SCAN relaxation, 128 runs (186 atoms): 148 to 1,033 s each on 16 vCPUs (AMD EPYC, Intel Xeon).", "HSE06 single point, 4 runs (186 atoms): 611 to 1,264 s each on 16 vCPUs (AMD EPYC, Intel Xeon)."]}